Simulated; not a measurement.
{"fragment": "CCHCHCCHC", "formula": "C6H3", "face": "Ir(111)", "about": "Part of a network of reactions for the thermal atomic layer deposition of Ir on itself. The slab was cut from the crystal at rev-vdW-DF2's lattice (a = 3.859 Å), and is 11.1 Å thick, with its lowest 67% of atoms held. In rev-vdW-DF2's tests of this slab with Cl, CO and an adatom, a finer k-mesh than the energies' moved an energy of adsorption by up to 0.02 eV (1.0%), a wider cell (where the site was the same) by 0.05 eV (2.3%), and more held layers by 0.06 eV (2.9%), where the percentages are of those energies' mean size.", "method": "Plane-wave PAW DFT. rev-vdW-DF2 made the structures and vibrations, from starts that learned potentials proposed, and r²SCAN+rVV10, optB88-vdW and RPBE are single points on those structures. optB88-vdW is close kin to rev-vdW-DF2, so their agreement shows little, and RPBE has no dispersion, so it binds large fragments too weakly. A star marks what is adsorbed. Each fragment is alone in its cell on a clean face, where a film that grows is crowded and rough. Energies are electronic, with no zero-point energy unless they say so. The slab is Ir96, with its lowest 64 atoms held, in a cell of 1.03 nm² by 27.5 Å, with a dipole correction. Its k-mesh is 2×2 shifted for structures and 3×3 shifted for energies, which are extrapolated from a Gaussian smearing of 0.2 eV. Each energy had a search for lower electronic states. rev-vdW-DF2's also tested for a magnet, and the other methods have spin only where it found one. Free molecules and solids were relaxed in rev-vdW-DF2 too, in cells and meshes of their own, and each method has one cutoff for them and the slab. Atoms count as bonded within 1.22 times the sum of their covalent radii plus 0.1 Å, and hollows of different stacking aren't told apart. Wavenumbers are with the slab held still, so by the reduced mass the stretch of a bond to one of its atoms is too low, by up to about half where that atom is much the lighter.", "search": "The learned potential PET-MAD relaxed 112 starts, which were made by docking it at random sites. It then tried 96 changes to the lowest. Another learned potential relaxed 144 more starts. DFT relaxed 5 of the proposed structures.", "known_errors": ["Against 9 binding energies of H, O and small molecules on Ru, Rh and Ir, derived from measurements, the mean absolute error was 0.33 eV (29% of the mean size) in rev-vdW-DF2, 0.49 (43%) in r²SCAN+rVV10, 0.33 (29%) in optB88-vdW and 0.29 (25%) in RPBE. In rev-vdW-DF2, all of them were too strong. RPBE's error is mostly that of NH₃ and two alkanes, which it binds too weakly or not at all. In rev-vdW-DF2, 7 differences between them of over 0.2 eV (0.61 on average) were 25% off, and 100% had the right sign. So rev-vdW-DF2 missed our pass mark (0.2 eV and 25%, with differences under 50% off and 85% right in sign). Trends between faces are barely tested. No measured case had a halogen, a precursor or a large ligand, or was on Mo or a compound.", "A random 75 early fragments were searched again, about three times as hard and from another seed. In rev-vdW-DF2 that found a state over 0.1 eV lower (3% of a mean formation energy) in 6 of them, by at most 0.8 eV. The larger ones among them had had about 50 to 65 starts on PET-MAD, where later ones have 112."], "first_starts_that_became_something_else_on_PET-MAD": {"cyclo[CCCHCCHCH]*": 7, "CHCCHCCHC*": 2, "cyclo[C(CHCHC)CCH]*": 1, "cyclo[C(CHC)CCHCH]*": 1}, "formation_energy_eV": {"reaction": "6 CH4(g) → CCHCHCCHC* + 10.5 H2(g)", "rev-vdW-DF2": 5.84, "r²SCAN+rVV10": 6.45, "optB88-vdW": 6.01, "RPBE": 7.81, "range": "1.97 eV, 30% of their mean size (0.61 eV without RPBE)", "signs": "agree"}, "in_rev-vdW-DF2": {"bonded": "C to 3 Ir (×2); C to 1 Ir (×2)", "bonds_to_the_slab_Å": {"C1–Ir(s)": [1.99, 2.01, 2.08], "C2–Ir(s)": [2.27], "C4–Ir(s)": [2.02], "C9–Ir(s)": [2.01, 2.03, 2.06]}, "own_bonds_Å": {"C1–C2": 1.45, "C2–H3": 1.1, "C2–C4": 1.45, "C4–C5": 1.42, "C5–H6": 1.09, "C5–C7": 1.39, "C7–H8": 1.09, "C7–C9": 1.43}, "bader_charge_e": -0.71, "bader_charges_e": {"C1": -0.38, "C2": -0.06, "H3": 0.07, "C4": -0.11, "C5": 0.01, "H6": 0.04, "C7": 0.01, "H8": 0.07, "C9": -0.37}, "work_function_eV": {"clean": 5.75, "with_it": 4.82}, "d_band_centre_of_the_bonded_atoms_when_clean_eV": -2.13, "largest_move_of_a_slab_atom_Å": 0.22, "wavenumbers_cm-1": "108 233 236 333 401 428 462 463 500 543 562 629 742 763 836 887 1037 1101 1122 1140 1187 1284 1398 1402 3023 3065 3097", "poses_and_their_eV_above_it_on_the_structures_mesh": [["C to 3 Ir (×2); C to 1 Ir (×2)", 0.0], ["C to 3 Ir (×2); C to 1 Ir (×2)", 0.12], ["C to 3 Ir (×2); C to 1 Ir (×3); C to 2 Ir", 0.13], ["C to 3 Ir (×2); C to 1 Ir (×3); C to 2 Ir", 0.22]], "structure_Å": "C1 0.00 0.00 1.25; C2 1.11 -0.18 2.15; H3 1.05 -0.88 2.99; C4 2.20 0.77 2.06; C5 3.08 1.14 3.11; H6 2.94 0.78 4.13; C7 4.11 1.99 2.74; H8 4.86 2.38 3.43; C9 4.15 2.30 1.35; Ir(s) -1.41 -0.90 0.14; Ir(s) -0.07 1.57 0.02; Ir(s) 1.40 -0.96 0.04; Ir(s) 2.65 1.45 0.22; Ir(s) 5.47 1.44 0.07; Ir(s) 4.05 3.87 0.10"}, "run_times": ["a search for a fragment's poses with the learned potential PET-MAD (105 atoms): 706 s on 16 vCPUs (Intel Xeon).", "relaxations with a learned potential, and not DFT (105 atoms): 7 s on one shared H100.", "rev-vdW-DF2 relaxation of a slab, 6 runs (96 to 105 atoms): 58 to 296 s each on 16 vCPUs (AMD EPYC).", "rev-vdW-DF2 single point on a slab, with a search for lower electronic states, 3 runs (96 to 105 atoms): 30 to 673 s each on 16 vCPUs (AMD EPYC).", "r²SCAN+rVV10 single point on a slab, with a search for lower electronic states, 2 runs (96 to 105 atoms): 206 to 344 s each on 16 vCPUs (AMD EPYC).", "optB88-vdW single point on a slab, with a search for lower electronic states, 2 runs (96 to 105 atoms): 52 to 123 s each on 16 vCPUs (AMD EPYC).", "RPBE single point on a slab, with a search for lower electronic states, 2 runs (96 to 105 atoms): 39 to 93 s each on 16 vCPUs (AMD EPYC).", "rev-vdW-DF2 force constants of an adsorbate by finite differences in the DFT code, 2 runs (105 atoms): 820 to 986 s each on 16 vCPUs (AMD EPYC)."]}